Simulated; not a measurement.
{"formula": "CaBi2HfO6", "space_group": "R3", "property": "elastic stiffness", "method": {"name": "r²SCAN, from the stresses under strains of about 1% with the atoms relaxed, at 0 K", "program": "dft", "known_error": "In our tests of r²SCAN on semiconductors and insulators without moments, the bulk modulus was typically 6% from the measured one (167 crystals), and the shear modulus 4%, mostly too high (57)."}, "notes": ["The constants are the independent ones, in Voigt's notation, with x along a and y in the plane of a and b.", "The first three moduli are a polycrystal's, as Hill's means of Reuss's and Voigt's bounds, and they give the sound speeds and the Debye temperature. The hydrostatic bulk modulus is a single crystal's, in the limit of zero pressure. The minimum conductivity is Cahill's estimate of what vibrations alone would carry in the same solid fully disordered, at high temperature, and isn't the crystal's.", "An elastically stable crystal can still have unstable vibrations.", "The values leave out spin–orbit coupling.", "The remaining notes are on the crystal's structure and ground state.", "With spin–orbit coupling a gap in r²SCAN is usually too narrow, so it needn't be nearer the real one than the gap without."], "caution": "Some of these results are doubtful; see the notes after them.", "structure": {"cell": {"a": 5.913, "c": 14.847}, "sites": [["Ca", "3a", 0, 0, 0], ["Bi", "3a", 0, 0, 0.2172], ["Bi", "3a", 0, 0, 0.7148], ["Hf", "3a", 0, 0, 0.5053], ["O", "9b", 0.0123, 0.4195, 0.78], ["O", "9b", 0.0284, 0.7519, 0.6079]], "relaxed_in": "r²SCAN", "starting_structure": "a calculated one from the Alexandria database"}, "values": {"bulk_modulus_GPa": 70.3, "shear_modulus_GPa": 22.2, "young_modulus_GPa": 60.3, "poisson_ratio": 0.36, "elastically_stable": true, "elastic_constants_GPa": {"C11": 137, "C12": 93.1, "C13": 29.6, "C33": 92.5, "C44": 28.7, "C14": 12.4, "C15": -13.1}, "density_g_per_cm3": 8.12, "hydrostatic_bulk_modulus_GPa": 65.9, "bulk_modulus_bounds_GPa": [65.9, 74.7], "shear_modulus_bounds_GPa": [14.2, 30.3], "universal_anisotropy_index": 5.8, "bulk_over_shear_modulus": 3.16, "young_moduli_along_x_y_z_GPa": [39.2, 39.2, 84.9], "linear_compressibilities_along_x_y_z_per_TPa": [3.21, 3.21, 8.75], "longitudinal_sound_speed_km_per_s": 3.51, "transverse_sound_speed_km_per_s": 1.65, "mean_sound_speed_km_per_s": 1.86, "debye_temperature_K": 225, "minimum_lattice_thermal_conductivity_W_per_m_K": 0.62}, "ground_state": {"method": "r²SCAN", "program": "dft", "energy_above_hull_meV_per_atom": 54, "magnetic_order": "none"}, "notes_on_the_results": {"notes": ["The crystal is so anisotropic that its polycrystal's shear modulus, and what follows from that, is only a rough guide.", "The remaining notes are on the crystal's structure and ground state.", "Without spin–orbit coupling, a wide gap in r²SCAN of an oxide of Bi is typically within about 10% of the measured edge of absorption."]}, "run_times": {"this_property": ["r²SCAN relaxation in a fixed cell for the elastic constants, 4 runs (10 atoms, 5×5×5 k-mesh, 6 steps): 14 to 42 s each on 16 vCPUs, summing to 1.8 min.", "r²SCAN relaxation in a fixed cell for the elastic constants (10 atoms, 5×5×5 k-mesh, 4 steps): 40 s on 4 vCPUs (Intel Xeon).", "Together these used 32 vCPU-minutes."]}}